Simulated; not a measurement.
{"formula": "GeSi2O6", "space_group": "C2/c", "property": "infrared spectrum", "method": {"name": "r²SCAN, from the harmonic vibrations at Γ and the Born charges", "program": "dft", "known_error": "In our tests of r²SCAN on 200 measured infrared and Raman lines of 41 crystals, half of the frequencies were within 1.6% and nine in ten within 7%, soft ones worst, but no intensity was compared with a measurement."}, "notes": ["By symmetry, the optical modes are 13Ag + 14Bg, seen in Raman spectra alone; and 12Au + 12Bu, seen in infrared spectra alone.", "The lines are at their harmonic, transverse frequencies. Stability away from Γ wasn't calculated. Intensities are areas, averaged over directions and for a mole of the formula as it's written. A relative one has the largest as 100, and is null where symmetry forbids the line. Brackets give the direction of the field that is absorbed. Only the main shares of the kinetic energy are given. A line with no motion named may still stretch bonds.", "The remaining notes are on the crystal's structure and ground state.", "The gap in r²SCAN is typically 20 to 30% too narrow, by our tests."], "caution": "The crystal's structure or ground state is in some doubt; see the notes after the results.", "values": {"infrared_active_lines": 24, "strongest_line_cm-1": 975, "its_intensity_km_per_mol": 1763, "total_intensity_km_per_mol": 6575, "highest_polar_longitudinal_frequency_cm-1": 1216, "lines": [{"frequency_cm-1": 55, "symmetry": "Bg", "relative_intensity": null, "raman_active": true, "kinetic_energy": "O 55%, Ge 38%"}, {"frequency_cm-1": 76, "symmetry": "Ag", "relative_intensity": null, "raman_active": true, "kinetic_energy": "O 53%, Ge 33%"}, {"frequency_cm-1": 89, "symmetry": "Ag", "relative_intensity": null, "raman_active": true, "kinetic_energy": "O 68%, Si 32%"}, {"frequency_cm-1": 97, "symmetry": "Bu (⊥ b)", "relative_intensity": 0, "raman_active": false, "kinetic_energy": "O 77%"}, {"frequency_cm-1": 110, "symmetry": "Bg", "relative_intensity": null, "raman_active": true, "kinetic_energy": "O 90%"}, {"frequency_cm-1": 126, "symmetry": "Bg", "relative_intensity": null, "raman_active": true, "kinetic_energy": "O 45%, Si 30%, Ge 25%"}, {"frequency_cm-1": 162, "symmetry": "Ag", "relative_intensity": null, "raman_active": true, "kinetic_energy": "O 78%, Si 20%"}, {"frequency_cm-1": 172, "symmetry": "Bu (⊥ b)", "relative_intensity": 0, "raman_active": false, "kinetic_energy": "O 86%"}, {"frequency_cm-1": 206, "symmetry": "Au (∥ b)", "relative_intensity": 0, "raman_active": false, "kinetic_energy": "O 95%"}, {"frequency_cm-1": 219, "symmetry": "Au (∥ b)", "relative_intensity": 2, "raman_active": false, "kinetic_energy": "O 76%"}, {"frequency_cm-1": 220, "symmetry": "Bg", "relative_intensity": null, "raman_active": true, "kinetic_energy": "Ge 51%, O 45%"}, {"frequency_cm-1": 249, "symmetry": "Ag", "relative_intensity": null, "raman_active": true, "kinetic_energy": "O 57%, Ge 38%"}, {"frequency_cm-1": 268, "symmetry": "Bu (⊥ b)", "relative_intensity": 8, "raman_active": false, "kinetic_energy": "O 88%"}, {"frequency_cm-1": 287, "symmetry": "Au (∥ b)", "relative_intensity": 0, "raman_active": false, "kinetic_energy": "O 71%, Ge 16%"}, {"frequency_cm-1": 299, "symmetry": "Bg", "relative_intensity": null, "raman_active": true, "kinetic_energy": "O 53%, Ge 26%, Si 21%"}, {"frequency_cm-1": 302, "symmetry": "Bu (⊥ b)", "relative_intensity": 7, "raman_active": false, "kinetic_energy": "O 63%, Ge 32%"}, {"frequency_cm-1": 316, "symmetry": "Ag", "relative_intensity": null, "raman_active": true, "kinetic_energy": "O 76%, Si 21%"}, {"frequency_cm-1": 331, "symmetry": "Bg", "relative_intensity": null, "raman_active": true, "kinetic_energy": "O 97%"}, {"frequency_cm-1": 333, "symmetry": "Bu (⊥ b)", "relative_intensity": 5, "raman_active": false, "kinetic_energy": "O 52%, Si 28%, Ge 20%"}, {"frequency_cm-1": 336, "symmetry": "Ag", "relative_intensity": null, "raman_active": true, "kinetic_energy": "O 86%"}, {"frequency_cm-1": 355, "symmetry": "Au (∥ b)", "relative_intensity": 13, "raman_active": false, "kinetic_energy": "O 82%, Ge 15%"}, {"frequency_cm-1": 382, "symmetry": "Au (∥ b)", "relative_intensity": 8, "raman_active": false, "kinetic_energy": "O 72%, Si 26%"}, {"frequency_cm-1": 403, "symmetry": "Bg", "relative_intensity": null, "raman_active": true, "kinetic_energy": "O 76%, Si 17%"}, {"frequency_cm-1": 405, "symmetry": "Bu (⊥ b)", "relative_intensity": 6, "raman_active": false, "kinetic_energy": "O 73%, Si 23%"}, {"frequency_cm-1": 420, "symmetry": "Ag", "relative_intensity": null, "raman_active": true, "kinetic_energy": "O 82%, Si 17%"}, {"frequency_cm-1": 423, "symmetry": "Au (∥ b)", "relative_intensity": 2, "raman_active": false, "kinetic_energy": "O 86%"}, {"frequency_cm-1": 436, "symmetry": "Bg", "relative_intensity": null, "raman_active": true, "kinetic_energy": "O 84%"}, {"frequency_cm-1": 493, "symmetry": "Bu (⊥ b)", "relative_intensity": 17, "raman_active": false, "kinetic_energy": "O 70%, Si 20%"}, {"frequency_cm-1": 498, "symmetry": "Ag", "relative_intensity": null, "raman_active": true, "kinetic_energy": "O 84%, Si 16%"}, {"frequency_cm-1": 590, "symmetry": "Au (∥ b)", "relative_intensity": 2, "raman_active": false, "kinetic_energy": "O 54%, Si 29%, Ge 18%"}, {"frequency_cm-1": 600, "symmetry": "Au (∥ b)", "relative_intensity": 5, "raman_active": false, "kinetic_energy": "O 62%, Si 38%"}, {"frequency_cm-1": 615, "symmetry": "Bg", "relative_intensity": null, "raman_active": true, "kinetic_energy": "O 49%, Si 32%, Ge 19%"}, {"frequency_cm-1": 668, "symmetry": "Bg", "relative_intensity": null, "raman_active": true, "kinetic_energy": "O 48%, Si 30%, Ge 22%"}, {"frequency_cm-1": 671, "symmetry": "Ag", "relative_intensity": null, "raman_active": true, "kinetic_energy": "Si 52%, O 40%"}, {"frequency_cm-1": 678, "symmetry": "Bu (⊥ b)", "relative_intensity": 2, "raman_active": false, "kinetic_energy": "O 41%, Si 39%, Ge 20%"}, {"frequency_cm-1": 702, "symmetry": "Bu (⊥ b)", "relative_intensity": 19, "raman_active": false, "kinetic_energy": "Si 53%, O 35%"}, {"frequency_cm-1": 711, "symmetry": "Ag", "relative_intensity": null, "raman_active": true, "kinetic_energy": "O 49%, Si 39%"}, {"frequency_cm-1": 784, "symmetry": "Bg", "relative_intensity": null, "raman_active": true, "kinetic_energy": "Si 89%", "motion": "stretches Si–O"}, {"frequency_cm-1": 788, "symmetry": "Au (∥ b)", "relative_intensity": 0, "raman_active": false, "kinetic_energy": "Si 89%", "motion": "stretches Si–O"}, {"frequency_cm-1": 969, "symmetry": "Bg", "relative_intensity": null, "raman_active": true, "kinetic_energy": "O 84%", "motion": "stretches Si–O"}, {"frequency_cm-1": 972, "symmetry": "Au (∥ b)", "relative_intensity": 67, "raman_active": false, "kinetic_energy": "O 85%", "motion": "stretches Si–O"}, {"frequency_cm-1": 975, "symmetry": "Bu (⊥ b)", "relative_intensity": 100, "raman_active": false, "kinetic_energy": "O 73%, Si 25%", "motion": "stretches Si–O"}, {"frequency_cm-1": 979, "symmetry": "Ag", "relative_intensity": null, "raman_active": true, "kinetic_energy": "O 72%, Si 27%", "motion": "stretches Si–O"}, {"frequency_cm-1": 992, "symmetry": "Bg", "relative_intensity": null, "raman_active": true, "kinetic_energy": "O 74%, Si 24%", "motion": "stretches Si–O"}, {"frequency_cm-1": 1051, "symmetry": "Bu (⊥ b)", "relative_intensity": 10, "raman_active": false, "kinetic_energy": "O 79%, Si 18%", "motion": "stretches Si–O"}, {"frequency_cm-1": 1083, "symmetry": "Ag", "relative_intensity": null, "raman_active": true, "kinetic_energy": "O 77%, Si 23%", "motion": "stretches Si–O"}, {"frequency_cm-1": 1092, "symmetry": "Bu (⊥ b)", "relative_intensity": 68, "raman_active": false, "kinetic_energy": "O 77%, Si 23%", "motion": "stretches Si–O"}, {"frequency_cm-1": 1096, "symmetry": "Ag", "relative_intensity": null, "raman_active": true, "kinetic_energy": "O 79%, Si 21%", "motion": "stretches Si–O"}, {"frequency_cm-1": 1111, "symmetry": "Au (∥ b)", "relative_intensity": 3, "raman_active": false, "kinetic_energy": "O 74%, Si 26%", "motion": "stretches Si–O"}, {"frequency_cm-1": 1152, "symmetry": "Au (∥ b)", "relative_intensity": 27, "raman_active": false, "kinetic_energy": "O 88%", "motion": "stretches Si–O"}, {"frequency_cm-1": 1160, "symmetry": "Bg", "relative_intensity": null, "raman_active": true, "kinetic_energy": "O 87%", "motion": "stretches Si–O"}]}, "structure": {"cell": {"a": 10.458, "b": 10.718, "c": 5.202, "beta": 120.38}, "sites": [["Ge", "4e", 0, 0.2088, 0.25], ["Si", "8f", 0.2117, 0.4201, 0.2928], ["O", "8f", 0.1145, 0.1161, 0.5543], ["O", "8f", 0.1092, 0.297, 0.1539], ["O", "8f", 0.1745, 0.4807, 0.5319]], "relaxed_in": "r²SCAN", "starting_structure": "a calculated one from the Alexandria database"}, "ground_state": {"method": "r²SCAN", "program": "dft", "energy_above_hull_meV_per_atom": 42, "magnetic_order": "none"}, "notes_on_the_results": {"notes": ["The Born charges, as means over directions and each element's atoms, are 3.24 for Ge, 3.37 for Si and −1.66 for O.", "The remaining notes are on the crystal's structure and ground state.", "The crystal's relaxation moved far from the starting structure."]}, "run_times": {"this_property": ["r²SCAN DFPT Γ-point phonons, permittivity and Born charges with their ground state (18 atoms, 45 k-points, 45-point k-mesh for the density and further k-points of its own for the field's response): 29 s on 16 vCPUs (AMD EPYC)."]}}